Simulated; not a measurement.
{"step": "Si2Cl6* → 2 SiCl3*", "face": "Mo₃Si(110)", "about": "Part of a network of reactions for the thermal atomic layer deposition of Mo3Si on itself. The slab was cut from the crystal at rev-vdW-DF2's lattice (a = 4.891 Å), and is 6.7 Å thick, with its lowest 44% of atoms held and Si outermost. In rev-vdW-DF2 it had the lowest surface energy of 15 endings of 5 low-index faces that aren't polar, each in its smallest cell, at chemical potentials midway between those of the film's equilibria with its two neighbouring solids. In rev-vdW-DF2's tests of this slab with Cl, CO and an adatom, a finer k-mesh than the energies' moved an energy of adsorption by up to 0.008 eV (0.5%), a wider cell (where the site was the same) by 0.005 eV (0.3%), and more held layers by 0.05 eV (3.1%), where the percentages are of those energies' mean size.", "method": "Plane-wave PAW DFT in our DFT code. rev-vdW-DF2 made the structures and vibrations, from starts that learned potentials proposed, and r²SCAN+rVV10, optB88-vdW and RPBE are single points on those structures. optB88-vdW is close kin to rev-vdW-DF2, so their agreement shows little, and RPBE has no dispersion, so it binds large fragments too weakly. A star marks what is adsorbed. Each fragment is alone in its cell on a clean face, where a film that grows is crowded and rough. Energies are electronic, with no zero-point energy unless they say so. The slab is Mo48Si24, with its lowest 32 atoms held, in a cell of 1.35 nm² by 25 Å, with a dipole correction. Its k-mesh is 2×2 shifted for structures and 3×3 shifted for energies, which are extrapolated from a Gaussian smearing of 0.2 eV. Each energy had a search for lower electronic states. rev-vdW-DF2's also tested for a magnet, and the other methods have spin only where it found one. Wavenumbers are with the slab held still, so by the reduced mass the stretch of a bond to one of its atoms is too low, by up to about half where that atom is much the lighter. Reactants and products are each at their lowest found, and apart, from runs that aren't among those timed here. For a metal complex that any cycle doses, a whole silane, H2, O2, O3 and N2O, that is only among the forms in which it lands from the gas. Free molecules and solids were relaxed in rev-vdW-DF2 too, in cells and meshes of their own, and each method has one cutoff for them and the slab. Atoms count as bonded within 1.22 times the sum of their covalent radii plus 0.1 Å, and hollows of different stacking aren't told apart.", "search": "The learned potential PET-MAD began 18 scans and 40 guesses with the bonds half made, and refined the lowest. Another learned potential climbed from 32 copies of the lowest tops. DFT tried 2 of the lowest paths, and a lower one may exist. Moves between sites and conformers are taken to be faster than the step. One calculator jumped between all these structures, which is the likely cause of any warning on its trajectory's energy.", "known_errors": ["Against 15 barriers of small molecules on Ru, Rh, Ir and NiAl, derived from measurements (three are those of functionals that match molecular beams, one of them RPBE), the mean absolute error was 0.41 eV (46% of the mean size) in rev-vdW-DF2, 0.50 (55%) in r²SCAN+rVV10, 0.35 (39%) in optB88-vdW and 0.16 (18%) in RPBE. On average rev-vdW-DF2 put the 7 from the gas 0.56 eV (77%) too low, the 5 splittings on the surface 0.29 eV (31%) too low and the 3 recombinations 0.28 eV (22%) too high. In rev-vdW-DF2, 29 differences between them of over 0.2 eV (0.87 on average) were 58% off, and 86% had the right sign. So rev-vdW-DF2 missed our pass mark (0.2 eV and 25%, with differences under 50% off and 85% right in sign). RPBE met it. Trends between faces are barely tested. No measured case had a halogen, a precursor or a large ligand, or was on Mo or a silicide.", "A random 162 steps were searched again on PET-MAD alone, about three times as hard and from another seed. In rev-vdW-DF2 its top was over 0.1 eV lower (about 14% of a typical barrier) in 24, and that much higher in 11. Only 10 of the lower ones were converged saddles that lead to the products, and those were at most 0.5 eV lower.", "As a test of the program alone, VASP made r²SCAN+rVV10 single points on the same structures for 1099 steps of smaller fragments without spin. Its barriers differed from our DFT code's by a mean 0.004 eV (0.6% of their mean size), and by at most 0.03."], "outcome": "On the lowest proposed path DFT couldn't converge this step's saddle, so the barrier is only an estimate, which may be too high or too low. The top is no stationary point: DFT relaxed it with its reacting coordinates held where PET-MAD's path was highest, and with springs on any other bond within the adsorbate that was about to part. Its distances from the slab were held too, as a first relaxation slid away from that point or was otherwise unsound. ", "reaction_energy_eV": {"rev-vdW-DF2": -2.06, "r²SCAN+rVV10": -1.88, "optB88-vdW": -2.0, "RPBE": -2.04, "range": "0.18 eV, 9% of their mean size (0.18 eV without RPBE)", "signs": "agree"}, "in_rev-vdW-DF2": {"apart": {"Si2Cl6*": "Cl to 1 Mo (×3)", "SiCl3*": "Si to 1 Mo; Cl to 1 Mo"}, "at_the_top": {"bonds_to_the_slab_Å": {"Si2–Si(s)": [2.7], "Cl3–Mo(s)": [2.57], "Cl4–Mo(s)": [2.55], "Si5–Si(s)": [2.62, 2.69], "Si5–Mo(s)": [3.06], "Cl6–Mo(s)": [2.49], "Cl7–Mo(s)": [2.56], "Cl7–Si(s)": [2.7]}, "own_bonds_Å": {"Cl1–Si2": 2.09, "Si2–Cl3": 2.22, "Si2–Cl4": 2.22, "Si2–Si5": 2.92, "Si5–Cl6": 2.46, "Si5–Cl7": 2.48, "Si5–Cl8": 2.16}, "bader_charge_e": -1.14, "bader_charges_e": {"Cl1": -0.69, "Si2": 1.65, "Cl3": -0.67, "Cl4": -0.67, "Si5": 1.1, "Cl6": -0.59, "Cl7": -0.59, "Cl8": -0.68}, "work_function_eV": {"clean": 4.7, "with_it": 5.24}, "d_band_centre_of_the_bonded_atoms_when_clean_eV": -0.3, "largest_move_of_a_slab_atom_Å": 0.15, "wavenumbers_cm-1": "46i 5i 39 55 68 73 87 93 98 117 124 124 148 153 170 179 205 216 228 249 327 357 395 479", "structure_Å": "Cl1 0.00 0.00 4.67; Si2 0.08 -0.01 2.58; Cl3 -0.83 -1.99 2.12; Cl4 -1.64 1.29 2.06; Si5 2.69 0.82 1.56; Cl6 2.67 -1.61 1.89; Cl7 2.22 3.24 1.82; Cl8 3.83 0.95 3.38; Si(s) 0.66 0.09 -0.06; Mo(s) -0.92 -2.11 -0.44; Mo(s) -1.75 0.97 -0.47; Mo(s) 2.66 0.82 -1.50; Si(s) 4.72 1.57 0.08; Mo(s) 2.26 -1.90 -0.55; Mo(s) 3.05 3.54 -0.58; Si(s) 0.66 4.43 -0.03"}}, "notes": ["Si2Cl6* is taken as it lands from the gas, with no full bond from its Si to the slab. A form with one may be much lower, and may be the one in which it lands on another face.", "In RPBE the reactant lies above the free molecule at this structure, so that method's rates here mean little."], "run_times": ["a search for a fragment's poses with the learned potential PET-MAD (80 atoms): 651 s on 16 vCPUs (AMD EPYC).", "a search for a step's saddles with the learned potential PET-MAD (80 atoms): 2,164 s on 16 vCPUs (AMD EPYC).", "rev-vdW-DF2 search for a saddle and its ends in our DFT code, with the learned potential PET-MAD choosing the steps, 2 runs (80 atoms): 515 to 4,550 s each on 16 vCPUs (AMD EPYC).", "rev-vdW-DF2 relaxation of a slab in our DFT code (72 atoms): 31 s on 16 vCPUs (AMD EPYC).", "rev-vdW-DF2 single point on a slab in our DFT code, with a search for lower electronic states, 3 runs (72 to 80 atoms): 15 to 381 s each on 16 vCPUs (AMD EPYC).", "r²SCAN+rVV10 single point on a slab in our DFT code, with a search for lower electronic states, 2 runs (72 to 80 atoms): 108 to 237 s each on 16 vCPUs (AMD EPYC).", "optB88-vdW single point on a slab in our DFT code, with a search for lower electronic states, 2 runs (72 to 80 atoms): 43 to 72 s each on 16 vCPUs (AMD EPYC).", "RPBE single point on a slab in our DFT code, with a search for lower electronic states, 2 runs (72 to 80 atoms): 35 to 63 s each on 16 vCPUs (AMD EPYC).", "searches for saddles and their ends with a learned potential, and not DFT (80 atoms): 36 s on one shared H100.", "rev-vdW-DF2 relaxation of a held top in our DFT code, with the learned potential PET-MAD choosing the steps (80 atoms): 107 s on 16 vCPUs (AMD EPYC).", "rev-vdW-DF2 force constants of an adsorbate by finite differences in our DFT code, 2 runs (80 atoms): 441 to 498 s each on 16 vCPUs (AMD EPYC)."]}